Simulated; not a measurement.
{"formula": "Na2ZnS2", "space_group": "Ibam", "property": "vacancy", "of": {"defect": "Na vacancy", "charge": 0}, "method": {"name": "r²SCAN supercell, relaxed in a fixed cell", "program": "dft", "known_error": "In 25 pure metals the vacancy's energy was 0.3 eV from the measured one on average and up to 1.1 eV off, and five vacancies other than O's in compounds with a gap were 0.2 to 1.1 eV too low; no alloy or metallic compound was checked, and of magnetic compounds only two oxides, whose O vacancies were 0.3 and 0.9 eV too high."}, "notes": ["It is in a supercell of 60 atoms that repeats every 11.5 Å.", "In the compound the chemical potential of Na is at most its element's, and wherever it is lower, the vacancy costs less by as much.", "This functional tends to spread holes that may really be localised, with a distortion and a deep level, and no starting structure was made to localise a single one.", "Only the neutral defect was calculated, though in a crystal with a gap a charged one may cost less.", "The remaining notes are on the crystal's structure and ground state.", "The gap in r²SCAN is typically 20 to 30% too narrow, by our tests."], "caution": "Some of these results are doubtful; see the notes after them.", "values": {"formation_energy_with_its_atom_put_in_its_element_eV": 3.23, "the_same_with_no_atom_moved_eV": 3.54, "element_as": "bcc Na (space group Im-3m)", "change_of_net_moment_muB": null}, "structure": {"cell": {"a": 6.377, "b": 11.155, "c": 5.863}, "sites": [["Na", "8j", 0.1532, 0.3578, 0], ["Zn", "4a", 0, 0, 0.25], ["S", "8j", 0.2136, 0.1116, 0]], "relaxed_in": "r²SCAN", "starting_structure": "a calculated one from the Materials Project"}, "ground_state": {"method": "r²SCAN", "program": "dft", "energy_above_hull_meV_per_atom": 10, "magnetic_order": "none"}, "notes_on_the_results": {"notes": ["Relaxing moves the nearest atoms: 5 S by between 0.03 Å inwards and 0.18 Å outwards; 2 Zn by 0.13 Å inwards.", "It has no moment in this cell, where both spins share an odd number of electrons equally, though a lone vacancy would have at least one unpaired. The crystal's gap in r²SCAN is 3.10 eV, and the vacancy leaves 1.0 holes in the valence band or near it. Electrons or holes crowd the band of so small a cell, and an estimate of that, 0.08 eV, has been taken off the energy.", "A learned potential (PET-OMat) gave DFT its first guess. It also pushed the atoms around this vacancy to look for other minima, and the lowest that it reached in that way led DFT to the same energy as another starting structure. From the undistorted crystal, DFT reached the same energy."]}, "run_times": {"this_property": ["The learned potential PET-OMat, relaxations of a supercell with a vacancy (59 atoms, 1 defect position): 37 s on 16 vCPUs (AMD EPYC).", "r²SCAN relaxation in a fixed cell, 4 runs (4 k-points, 5 steps): from 15 s to 23 s (both of those: 59 atoms) on 16 vCPUs (AMD EPYC), summing to 77 s.", "r²SCAN single point, 8 runs (59 atoms): from 10 s (4 k-points) to 24 s (16 k-points) on 16 vCPUs (AMD EPYC), summing to 2.4 min.", "r²SCAN single point, 2 runs (10 atoms): 6 s (24 k-points) and 9 s (96 k-points) on 4 vCPUs (AMD EPYC).", "Together these used 70 vCPU-minutes.", "Its runs, timed or not, include those on the perfect crystal, but not any shared ones behind its element's energy."]}}